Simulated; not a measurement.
{"formula": "BaCaSnCl6", "space_group": "P-31c", "property": "orbital make-up of the electronic states", "method": {"name": "r²SCAN+rVV10, with Löwdin's projections of the states", "program": "our DFT code", "known_error": "In our tests on 61 crystals, our DFT code and VASP agreed within 0.05 eV on a centre and 1 point on a share nine times in ten, but another choice of orbitals often changes a share by 10 to 60% of itself, and typically moves a centre by 0.1 eV, or by 0.3 for an early metal's d and 0.7 for a metal's p."}, "notes": ["Our DFT code projects the states on free atoms' orbitals, made orthogonal by Löwdin's method, and our own script averages over energy, so counts and shares are approximate.", "A shell's centre is the mean energy of the middle 80% of its filled states, over all its element's atoms, and its marks are the means around their 10% and 90% points. Its count includes its share of the bonds, so a formally empty shell has one too.", "Energies are from the valence-band top, and states are counted down to −17 eV. A shell may have gaps between its marks, so its centre is a mean and needn't be a level. Weight in a distant band can pull a mark far out, and the centre too.", "The shares of the highest filled and the lowest empty state are means over any states that are degenerate with them. Those within 0.3 eV can differ, since a flatter band nearby can outweigh that state.", "The rest of the states lies in shells that aren't named, such as most elements' outer s, or in no orbital, as between the atoms. Most metals' empty p shells aren't projected on, so their neighbours' counts and shares take in part of that weight.", "The empty d shells of Ba and Ca are projected on for the shares, and not for the counts.", "The d shells of Ba and Ca are wide enough to take in part of the neighbours' states, so their weight in the filled states can be too high.", "These states are calculated without spin–orbit coupling, which would split Ba 5p and Sn 5p.", "The remaining notes are on the crystal's structure and ground state.", "The gap of a halide in r²SCAN+rVV10 is typically 25 to 35% too narrow, by our tests.", "With spin–orbit coupling a gap in r²SCAN+rVV10 is usually too narrow, so it needn't be nearer the real one than the gap without."], "structure": {"cell": {"a": 7.18, "c": 12.9}, "sites": [["Ba", "2b", 0, 0, 0], ["Ca", "2c", "1/3", "2/3", 0.25], ["Sn", "2d", "2/3", "1/3", 0.25], ["Cl", "12i", 0.0114, 0.3626, 0.1308]], "relaxed_in": "r²SCAN+rVV10", "starting_structure": "a calculated one from the Alexandria database"}, "values": {"filled_shells": {"Ba 5p": {"electrons_per_atom": 6.0, "centre_eV": -11.76, "lower_mark_eV": -12.2, "upper_mark_eV": -11.7}, "Sn 5s": {"electrons_per_atom": 2.0, "centre_eV": -4.22, "lower_mark_eV": -7.0, "upper_mark_eV": -0.1}, "Sn 5p": {"electrons_per_atom": 1.3, "centre_eV": null, "lower_mark_eV": null, "upper_mark_eV": -2.8}, "Cl 3p": {"electrons_per_atom": 5.7, "centre_eV": -2.38, "lower_mark_eV": -3.4, "upper_mark_eV": -1.5}}, "shares_within_0.3_eV_of_the_valence_band_top_percent": {"Cl 3p": 60, "Sn 5s": 34, "Ba 5d": 2, "Ca 3d": 2, "the rest": 3}, "shares_within_0.3_eV_of_the_conduction_band_bottom_percent": {"Sn 5p": 64, "Ba 5d": 11, "Cl 3p": 11, "Ca 3d": 1, "the rest": 13}, "shares_of_the_highest_filled_state_percent": {"Cl 3p": 62, "Sn 5s": 34, "Ca 3d": 2, "the rest": 2}, "shares_of_the_lowest_empty_state_percent": {"Sn 5p": 66, "Cl 3p": 12, "the rest": 22}}, "ground_state": {"method": "r²SCAN+rVV10", "program": "our DFT code", "energy_above_hull_meV_per_atom": 72, "magnetic_order": "none"}, "notes_on_the_results": {"notes": ["Part of Sn 5p lies far down, among the s bands, which pull its lower mark down to −14.6 eV, and can pull its centre too, which comes out at −4.94 eV, so neither is given as a value.", "The highest energy at which Ba 5p holds most of the states is −11.70 eV, and the next band begins 5.55 eV above that."]}, "run_times": {"this_property": ["Our DFT code, r²SCAN+rVV10 single point with density of states, 2 runs (18 atoms, 48 k-points, 405-point k-mesh for the density of states): 53 to 58 s each on 16 vCPUs (Intel Xeon).", "Of these, the runs added for the analysis of the shells (methods run: r²SCAN+rVV10) used 14 vCPU-minutes.", "Of these, the runs added for the analysis of the band edges (methods run: r²SCAN+rVV10) used 15 vCPU-minutes.", "A calculation may also rest on runs that weren't added for it."]}}